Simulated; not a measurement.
{"formula": "Sc3FeC3", "space_group": "Cmcm", "property": "magnetocrystalline anisotropy and orbital moments", "method": {"name": "r²SCAN with spin–orbit coupling, in the projected form, by second variation, summed by tetrahedra", "program": "dft", "known_error": "On 20 ferromagnetic metals in our tests, given their measured structures and orders, it had the measured easy direction for 16 and the anisotropy constant within a factor of two for 10, but another order can reverse its sign. r²SCAN has no unique form for spins that can tilt. On 60 random magnets with small cells, in the DFT code but with smearing, older PAW data and coarser k-meshes, the spin–orbit part in its multicollinear form, which we trust less, differed from the projected form's by a median of 21%, and had the other sign for 6. In the projected form, second variation came within 10% of self-consistent runs for 56 of the 58 of those that had both."}, "notes": ["In the calculated order, spins are opposed in all of the Fe–Fe pairs at 4.39 Å and in none at 4.69 Å. The real crystal's pattern can be another.", "The anisotropy is for 0 K, and includes the dipolar energy. We haven't tested the orbital moments against measurements.", "An element's sites are numbered as they come in the structure.", "The remaining notes are on the crystal's structure and ground state.", "r²SCAN puts the magnetic metals Cr, Fe and Co too low in energy beside many of their compounds, so one that has been made can seem unstable, most of all where that element is among its competing phases.", "r²SCAN can give a metal moments that are too large, or that the real one lacks, and can choose the wrong order."], "values": {"anisotropy_constant_MJ_per_m3": 0.023, "anisotropy_energy_meV_per_magnetic_atom": 0.013, "easy_axis": "b", "hard_axis": "c", "direction_is_clear_of_the_k_point_error": false, "orbital_moments_μB": {"spins along b": {"Sc1": -0.001, "Fe": 0.025, "C1": 0.002, "C2": -0.003}, "spins along a": {"Sc1": -0.004, "Fe": 0.027, "C1": -0.003, "C2": 0.002}}}, "structure": {"cell": {"a": 8.09, "b": 9.619, "c": 4.694}, "sites": [["Sc", "4c", 0, 0.1084, 0.25], ["Sc", "8g", 0.2195, 0.3794, 0.25], ["Fe", "4c", 0, 0.693, 0.25], ["C", "4c", 0, 0.8792, 0.25], ["C", "8g", 0.2092, 0.6254, 0.25]], "relaxed_in": "r²SCAN", "starting_structure": "a calculated one from the Alexandria database"}, "ground_state": {"method": "r²SCAN", "program": "dft", "energy_above_hull_meV_per_atom": 53, "magnetic_order": "antiferromagnetic"}, "notes_on_the_results": {"notes": ["Spin–orbit coupling is added to the collinear state by second variation. In r²SCAN the spin moments within atomic spheres are Sc1 ±0.06, Sc2 ±0.04, Fe ±1.48, C1 ±0.03, C2 ±0.04 μB.", "The easiest direction comes out as b. Spins along a cost 0.0133 meV per magnetic atom more, and along c, the hardest, 0.1046. The barrier between the first two is K = 0.023 MJ/m³, to within about 0.045 from the k-points and how they are summed. K is too near its error, so which direction is easier isn't settled.", "In meV per magnetic atom, the energy along a less that along b is made of +0.0142 from spin–orbit coupling in second variation with smearing, −0.0018 from removing the smearing and +0.0009 from the dipolar fields between the atoms (without a sample's shape). Half the change in each element's spin–orbit energy is Sc +0.0017, Fe +0.0133, C −0.0012. That splits what two elements cause together equally between them, and would add up to the first part if second order were exact.", "Orbital moments are means over a site's atoms, projected on orthogonalised (Löwdin) atomic orbitals, in second variation, and positive where parallel to the atom's spin.", "The dipolar part is summed over the spin density of the run without spin–orbit coupling. It leaves out each atom's field on itself, taking an atom to be all the points that lie nearest to it. With touching spheres as the atoms, it would be +0.0031 meV per magnetic atom, in place of +0.0009.", "In its projected form, r²SCAN sees the spin density only along the direction that is being tested, so a tilt of the spins away from that direction has no exchange field.", "The finest k-mesh has 1,728 points. The directions' energies are summed on it by tetrahedra, which have no smearing but converge more slowly with the k-mesh. The density, the spin and orbital moments and the elements' shares have a Gaussian smearing of 0.1 eV. The PAW data and the cutoff, of 561 eV, are the defaults of the DFT code."]}, "run_times": {"this_property": ["r²SCAN single point (14 atoms, 216 k-points, spin-polarised): 82 s on 4 vCPUs (Intel Xeon).", "NumPy and SciPy, dipolar sum over the spin density: 12 s on 4 vCPUs (Intel Xeon).", "r²SCAN single point with force-theorem magnetic anisotropy, continued from the converged state (14 atoms, 216 k-points, 1,728-point k-mesh for the non-self-consistent bands, spin-polarised): 12 min on 4 vCPUs (Intel Xeon).", "Together these used 56 vCPU-minutes."]}}